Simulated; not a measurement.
{"material": "amorphous SiO₂/largely crystalline HfO₂ with an oxide layer of 75% Ba and 25% Ta", "family": "dipole layers between amorphous silica and largely crystalline hafnia", "design": {"dopant": "Ta", "codopant": "Ba", "share": 75}, "added_cations_1e14_per_cm2": {"Ba": 5.44, "Ta": 1.81}, "method": "Learned potentials made this structure. NEP89 quenched the two films, and PET-MAD relaxed them, and then, with every mass set to 25 u, melted the middle of the stack at 5000 K, held it at 3200 K for 4.5 ps, cooled it to 1400 K in 9 ps and then to 100 K, and relaxed it. r²SCAN at 500 eV (PAW, Γ point, dipole correction) then relaxed it for up to 12 steps, towards 0.12 eV/Å. Atoms tagged 0 stayed where the potentials put them, and those tagged 2 moved as one body. The undoped stacks' and crystalline oxides' values were calculated beforehand in the DFT code, with the same PAW files. A threshold shift is the vacuum step of a blank, which is the same stack with a layer of HfO₂, less this stack's.", "check_against_measurements": "This method missed its check: for six elements, differences between mean shifts were 0.32 V off, where 0.25 was allowed and predicting no change gives 0.44. That supports a large change's direction, and not its size. The other quantities are unchecked. No measured shift was compared for Ba.", "limits": "There is no silicon channel, gate metal or fixed charge, and the layer was put at the interface by hand. The potentials have no explicit long-range electrostatics. PET-MAD's energies favour large dipoles more than r²SCAN's do, so it probably exaggerates differences between layers. The slab's free faces can set its gap. The melt's height is fixed by an assumed volume for each oxide, which the added thickness mostly repeats.", "note": "This is one small glass. Its step scatters from glass to glass by 0.6 to 1.2 V, depending on the layer, so only the mean of many is a prediction. A state's shares are as the DFT code divides it among the atoms, and another division would give other shares.", "zero_of_the_shifts": "The blank only adds HfO₂ to HfO₂, which should shift nothing, yet its vacuum step lies 0.26 ± 0.05 V from that of the stack with no layer, for an unknown cause. So the zero of these shifts is unsure by about that much, and those from the blank were mostly more negative than the measured ones.", "threshold_shift_of_all_cells_V": {"mean": -1.09, "standard_error": 0.079, "cells": 127, "mean_from_the_stack_with_no_layer": -0.825}, "r2SCAN": {"vacuum_step_hafnia_less_silica_eV": 0.006, "slab_gap_eV": 3.481, "highest_filled_state_shares": {"O": 0.94, "Si": 0.0, "Hf": 0.04, "Ba": 0.02, "Ta": 0.0}, "lowest_empty_state_shares": {"O": 0.62, "Si": 0.13, "Hf": 0.01, "Ba": 0.24, "Ta": 0.01}, "threshold_shift_V": -1.934, "largest_force_left_eV_per_angstrom": 0.052, "dopants": {"Ba": {"effective_coordination_number": 4.85, "oxygen_bond_angstrom": 2.609, "share_of_its_oxygens_on_Si": 0.32, "share_of_its_oxygens_on_Hf": 0.55}, "Ta": {"effective_coordination_number": 4.88, "oxygen_bond_angstrom": 1.961, "share_of_its_oxygens_on_Si": 0.08, "share_of_its_oxygens_on_Hf": 0.67}}, "Si_O_Si_bridges": 46, "oxygens_on_one_Si": 4, "O_O_bonds": 0}, "structure_from_the_learned_potentials": {"cell_angstrom": [10.5, 10.5, 30.0], "elements": "O O O O Si O O Si Si Si O O Si O O O O Si Si O O O O O Si Si O Si O O O O O Si Si Si O Si Si Si Si O O O O O O Si O O O O O O O O O O Si Si Si O O Si O O Si O O O Si O O O O O Hf O O Hf O O O O Hf O O O O O O O Hf O Hf O Hf O O Hf O O Hf Hf Hf Hf O Hf Hf O O Hf O O Hf O O O O O O Hf Hf O Hf O O O O O Hf Hf Hf O O Hf O Hf O O Hf O O O O Ba Ta Ba O Ba O O Ba Ta O O O O O O Ba O Ba", "tags": "1011010000011000100100010110010101111111100011011001010111101110100100012111122221221221111122111222111211122112121221212111211212122222122112221111111111111111111", "positions_angstrom": [[2.002, 6.272, 10.781], [8.428, 9.501, 7.543], [1.35, 2.473, 9.641], [0.815, 6.034, 13.146], [6.46, 1.243, 6.066], [8.516, 7.35, 11.946], [7.334, 5.438, 5.783], [0.918, 10.482, 6.58], [5.293, 10.36, 8.311], [8.407, 6.592, 6.242], [3.147, 2.494, 6.149], [9.076, 4.831, 12.661], [7.087, 7.971, 11.41], [2.041, 4.934, 6.12], [6.105, 4.55, 8.033], [6.341, 0.931, 7.659], [5.292, 10.382, 9.918], [0.314, 2.493, 8.393], [7.405, 8.448, 8.238], [1.879, 9.963, 10.214], [0.814, 1.424, 7.303], [8.409, 8.034, 5.411], [5.873, 8.886, 7.85], [4.833, 5.262, 10.22], [0.693, 5.272, 6.987], [5.29, 10.337, 11.52], [5.528, 1.331, 12.112], [3.574, 0.929, 6.194], [9.287, 2.164, 8.786], [5.322, 2.755, 9.843], [3.861, 0.274, 7.67], [3.85, 9.841, 12.035], [2.281, 0.068, 5.682], [0.552, 9.519, 9.391], [2.052, 5.416, 12.197], [10.183, 5.028, 13.873], [6.13, 3.86, 12.06], [0.777, 6.529, 9.754], [9.148, 1.455, 10.247], [8.86, 5.785, 11.384], [2.217, 10.18, 11.802], [7.872, 6.982, 7.734], [10.147, 10.115, 5.632], [5.003, 0.852, 5.396], [6.46, 9.323, 12.107], [10.037, 5.629, 10.308], [0.218, 3.897, 7.652], [6.22, 2.466, 11.174], [2.028, 1.301, 12.007], [9.927, 5.966, 6.216], [1.153, 6.205, 8.215], [5.967, 6.841, 11.916], [7.592, 0.254, 5.406], [1.519, 9.202, 12.817], [3.555, 4.084, 8.16], [7.629, 1.748, 10.758], [3.405, 5.588, 12.992], [7.511, 5.363, 10.587], [1.168, 2.464, 11.268], [6.264, 4.364, 6.401], [6.036, 5.323, 11.288], [9.778, 10.453, 9.94], [1.639, 3.876, 11.84], [4.898, 4.13, 9.074], [10.07, 2.126, 11.418], [6.743, 2.852, 5.952], [3.355, 4.049, 6.534], [0.382, 3.782, 14.514], [0.94, 9.397, 7.784], [4.732, 4.597, 5.846], [8.635, 9.6, 5.933], [7.345, 8.34, 9.866], [4.489, 9.553, 22.788], [2.925, 9.492, 18.786], [0.321, 9.69, 18.88], [5.838, 4.447, 20.636], [9.569, 4.187, 19.238], [7.258, 0.806, 24.548], [1.96, 9.551, 22.582], [0.718, 2.553, 24.17], [7.258, 7.809, 24.56], [8.118, 6.357, 18.619], [7.258, 4.302, 24.554], [4.815, 4.307, 24.597], [1.549, 9.016, 17.176], [4.815, 7.801, 24.599], [4.494, 2.555, 22.783], [8.378, 7.736, 20.913], [8.253, 0.762, 20.938], [8.345, 4.492, 20.884], [0.2, 2.513, 18.877], [2.729, 7.75, 16.245], [5.963, 2.554, 24.177], [9.737, 9.552, 22.791], [4.287, 4.558, 19.117], [0.116, 5.992, 19.138], [6.772, 2.632, 20.499], [4.816, 0.806, 24.599], [7.209, 6.062, 22.599], [5.962, 9.553, 24.18], [2.873, 6.254, 19.007], [3.118, 7.912, 20.982], [9.422, 0.842, 19.16], [0.713, 6.054, 24.173], [1.679, 2.433, 20.428], [1.689, 9.666, 20.508], [0.59, 4.181, 20.711], [3.375, 7.803, 23.068], [5.958, 6.054, 24.18], [0.504, 0.816, 20.76], [0.61, 7.884, 20.653], [8.622, 7.805, 23.081], [9.059, 0.816, 17.214], [7.208, 9.555, 22.595], [6.971, 6.146, 20.415], [4.492, 6.055, 22.78], [10.07, 4.307, 24.601], [6.83, 5.001, 16.119], [2.011, 7.806, 24.546], [5.443, 6.228, 18.877], [9.738, 6.057, 22.787], [1.579, 6.008, 20.533], [6.895, 9.585, 20.507], [3.127, 0.734, 20.918], [3.378, 4.304, 23.065], [8.13, 2.609, 19.085], [5.758, 0.825, 20.451], [1.965, 2.556, 22.582], [5.8, 7.832, 20.798], [2.011, 4.3, 24.539], [4.305, 7.852, 19.381], [3.38, 0.804, 23.065], [8.626, 4.306, 23.08], [10.071, 0.805, 24.6], [9.741, 2.557, 22.787], [0.717, 9.551, 24.172], [8.231, 9.472, 19.006], [8.628, 0.805, 23.077], [2.011, 0.801, 24.536], [3.659, 4.244, 17.265], [9.672, 7.866, 19.182], [1.962, 6.06, 22.586], [10.069, 7.802, 24.604], [7.214, 2.559, 22.593], [10.463, 7.761, 17.203], [1.512, 5.537, 16.696], [4.344, 0.896, 18.912], [10.061, 8.512, 14.34], [9.502, 4.549, 17.229], [5.167, 3.194, 15.794], [2.73, 1.91, 18.74], [3.086, 4.245, 20.772], [7.03, 9.953, 16.774], [8.25, 5.992, 16.59], [5.451, 9.485, 18.884], [0.179, 8.024, 9.841], [4.779, 0.861, 17.116], [9.5, 6.009, 14.976], [5.24, 2.682, 18.988], [1.088, 10.15, 15.737], [3.75, 7.833, 13.947], [7.795, 7.723, 16.008], [0.506, 2.037, 16.273]]}, "structure_after_r2SCAN": {"cell_angstrom": [10.5, 10.5, 30.0], "elements": "O O O O Si O O Si Si Si O O Si O O O O Si Si O O O O O Si Si O Si O O O O O Si Si Si O Si Si Si Si O O O O O O Si O O O O O O O O O O Si Si Si O O Si O O Si O O O Si O O O O O Hf O O Hf O O O O Hf O O O O O O O Hf O Hf O Hf O O Hf O O Hf Hf Hf Hf O Hf Hf O O Hf O O Hf O O O O O O Hf Hf O Hf O O O O O Hf Hf Hf O O Hf O Hf O O Hf O O O O Ba Ta Ba O Ba O O Ba Ta O O O O O O Ba O Ba", "tags": "1011010000011000100100010110010101111111100011011001010111101110100100012111122221221221111122111222111211122112121221212111211212122222122112221111111111111111111", "positions_angstrom": [[1.995, 6.258, 10.735], [8.428, 9.501, 7.543], [1.355, 2.442, 9.625], [0.84, 5.985, 13.077], [6.46, 1.243, 6.066], [8.519, 7.322, 11.903], [7.334, 5.438, 5.783], [0.918, 10.482, 6.58], [5.293, 10.36, 8.311], [8.407, 6.592, 6.242], [3.147, 2.494, 6.149], [9.071, 4.785, 12.568], [7.094, 7.961, 11.396], [2.041, 4.934, 6.12], [6.105, 4.55, 8.033], [6.341, 0.931, 7.659], [5.302, 10.395, 9.909], [0.314, 2.493, 8.393], [7.405, 8.448, 8.238], [1.905, 9.936, 10.181], [0.814, 1.424, 7.303], [8.409, 8.034, 5.411], [5.873, 8.886, 7.85], [4.816, 5.267, 10.207], [0.693, 5.272, 6.987], [5.307, 10.333, 11.509], [5.544, 1.322, 12.105], [3.574, 0.929, 6.194], [9.287, 2.164, 8.786], [5.324, 2.753, 9.836], [3.861, 0.274, 7.67], [3.873, 9.822, 12.013], [2.281, 0.068, 5.682], [0.557, 9.513, 9.393], [2.088, 5.394, 12.142], [10.174, 5.003, 13.775], [6.134, 3.863, 12.046], [0.757, 6.528, 9.744], [9.158, 1.456, 10.249], [8.832, 5.762, 11.323], [2.24, 10.141, 11.773], [7.872, 6.982, 7.734], [10.147, 10.115, 5.632], [5.003, 0.852, 5.396], [6.492, 9.332, 12.077], [10.005, 5.62, 10.243], [0.218, 3.897, 7.652], [6.225, 2.47, 11.17], [2.05, 1.261, 11.98], [9.927, 5.966, 6.216], [1.153, 6.205, 8.215], [5.962, 6.852, 11.902], [7.592, 0.254, 5.406], [1.535, 9.147, 12.759], [3.555, 4.084, 8.16], [7.64, 1.75, 10.762], [3.462, 5.587, 12.889], [7.467, 5.367, 10.543], [1.198, 2.435, 11.257], [6.264, 4.364, 6.401], [6.008, 5.329, 11.288], [9.79, 10.454, 9.94], [1.706, 3.847, 11.781], [4.898, 4.13, 9.074], [10.095, 2.11, 11.416], [6.743, 2.852, 5.952], [3.355, 4.049, 6.534], [0.349, 3.732, 14.386], [0.94, 9.397, 7.784], [4.732, 4.597, 5.846], [8.635, 9.6, 5.933], [7.357, 8.352, 9.856], [4.298, 9.589, 22.624], [2.779, 9.522, 18.638], [0.172, 9.717, 18.709], [5.655, 4.458, 20.465], [9.414, 4.209, 19.086], [7.067, 0.843, 24.384], [1.77, 9.587, 22.418], [0.527, 2.589, 24.007], [7.067, 7.845, 24.396], [7.952, 6.416, 18.424], [7.067, 4.338, 24.39], [4.624, 4.343, 24.433], [1.414, 9.031, 17.052], [4.624, 7.837, 24.435], [4.303, 2.591, 22.619], [8.193, 7.769, 20.736], [8.066, 0.804, 20.764], [8.16, 4.524, 20.706], [0.051, 2.543, 18.723], [2.629, 7.76, 16.17], [5.772, 2.59, 24.013], [9.546, 9.589, 22.627], [4.124, 4.577, 18.965], [-0.055, 6.026, 18.99], [6.62, 2.655, 20.329], [4.625, 0.842, 24.435], [7.018, 6.098, 22.435], [5.771, 9.589, 24.016], [2.719, 6.253, 18.867], [2.933, 7.938, 20.811], [9.263, 0.869, 19.003], [0.522, 6.09, 24.009], [1.511, 2.469, 20.276], [1.524, 9.693, 20.356], [0.408, 4.211, 20.558], [3.184, 7.84, 22.904], [5.767, 6.09, 24.016], [0.333, 0.843, 20.594], [0.43, 7.921, 20.496], [8.431, 7.841, 22.918], [8.926, 0.836, 17.048], [7.017, 9.591, 22.431], [6.796, 6.166, 20.249], [4.301, 6.092, 22.616], [9.88, 4.343, 24.438], [6.767, 5.051, 15.912], [1.82, 7.843, 24.382], [5.286, 6.242, 18.709], [9.547, 6.093, 22.623], [1.405, 6.04, 20.381], [6.727, 9.6, 20.352], [2.959, 0.761, 20.746], [3.187, 4.341, 22.901], [7.979, 2.636, 18.911], [5.579, 0.861, 20.295], [1.774, 2.592, 22.418], [5.62, 7.841, 20.648], [1.821, 4.337, 24.375], [4.146, 7.865, 19.231], [3.189, 0.84, 22.902], [8.435, 4.342, 22.916], [9.88, 0.841, 24.436], [9.55, 2.593, 22.624], [0.526, 9.587, 24.008], [8.077, 9.509, 18.853], [8.438, 0.841, 22.913], [1.82, 0.838, 24.372], [3.551, 4.276, 17.092], [9.512, 7.898, 19.029], [1.771, 6.096, 22.422], [9.878, 7.838, 24.44], [7.023, 2.596, 22.429], [10.324, 7.783, 17.032], [1.404, 5.55, 16.583], [4.188, 0.908, 18.778], [9.966, 8.529, 14.247], [9.383, 4.579, 17.072], [5.182, 3.108, 15.847], [2.592, 1.963, 18.587], [2.906, 4.253, 20.61], [6.904, 9.932, 16.638], [8.17, 6.031, 16.421], [5.306, 9.496, 18.753], [0.157, 8.022, 9.825], [4.597, 0.799, 16.972], [9.494, 6.006, 14.847], [5.123, 2.696, 18.763], [1.015, 10.159, 15.597], [3.698, 7.827, 13.948], [7.73, 7.753, 15.754], [0.476, 2.045, 16.19]]}, "run_times": ["melt and quench of 2 cells with the learned potential PET-MAD, 64 runs (163 atoms): 2,052 to 5,131 s each on 4 vCPUs (AMD EPYC, Intel Xeon).", "r²SCAN relaxation, 128 runs (163 atoms): 124 to 1,197 s each on 16 vCPUs (AMD EPYC, Intel Xeon).", "HSE06 single point, 4 runs (163 atoms): 412 to 1,347 s each on 16 vCPUs (AMD EPYC, Intel Xeon)."]}